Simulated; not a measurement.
{"molecule": "Ti(MeCp)I3", "what": "The cross section and rate for the ionisation of triiodo(methylcyclopentadienyl)titanium by electrons, with its polarisability, in the gas", "formula": "C6H7I3Ti", "ligands": {"MeCp": "methylcyclopentadienyl"}, "about": "Each species is calculated as one molecule in vacuum, in its lowest form found. Molecules are chosen to fill series, and some have never been made.", "series": ["The ions of Ti(MeCp)X3, in the gas"], "method": {"structure": "The lowest form found of the neutral, a singlet, from starts that the learned potential OrbMol-v2 proposed. It was relaxed in ωB97X-D3(BJ), in PySCF.", "cross_section": "The binary-encounter-Bethe (BEB) model of Kim and Rudd (Phys. Rev. A 50, 3954), a formula with no fitted constant, on the binding and kinetic energies of Hartree–Fock orbitals from PySCF 2.15.1. Those are in def2-TZVP. The level with the largest share (81%) of the orbital that ωB97X-D3(BJ)'s ion lacks is moved to ωB97M-V's vertical ionisation energy, as is any that lies above that, and the others keep Hartree–Fock's energies, which are often too deep. The rates depend strongly on those levels, so they're rougher than the peak. It's the total over all the ions that a collision gives, but leaves out excitation followed by autoionisation. Orbitals of like energies are listed together. Atoms beyond Ne have that basis uncontracted, and SBKJC core potentials, after Huo and Kim (Chem. Phys. Lett. 319, 576). Ionisation from those cores is left out.", "on_G₀W₀'s_levels": "The same sum, on ωB97X-D3(BJ)'s orbitals in that basis, with their binding energies from PySCF's G₀W₀ (density-fitted, by analytic continuation), and with no level moved. Each estimates a band of the photoelectron spectrum, without spin–orbit coupling, though beyond about 20 eV a real band often breaks up into satellites. Levels that DFT puts deeper than 40 eV only keep DFT's energies, and are marked so. A level's make-up is Löwdin's, in the free atoms' orbitals.", "dipole_and_polarisability": "ωB97M-V without its VV10 term, in PySCF, with all electrons in x2c-TZVPPall and diffuse functions. The polarisability is the electronic part alone, from the dipole in small static fields."}, "checks_against_measurements": ["On 1 measured peak cross section of a transition metal's compound, BEB on Hartree–Fock's levels is off by 0.30 Å² (2.0%), but that is too few to judge. BEB on G₀W₀'s levels is off by 9.7%.", "The rates, and the cross sections away from the peak, aren't checked.", "On 23 measured first photoelectron bands of transition metals' compounds (mostly closed shells), G₀W₀ is off by a mean of 0.25 eV (2.6%) and at most 0.7 eV, which passes the limit of 5% that was set beforehand. Their deeper levels aren't checked.", "On 16 measured polarisabilities (of hydrides, halides, three metallocenes and OsO4), ωB97M-V is off by a mean of 0.31 Å³ (3.6%), which passes the limit of 6% that was set beforehand, as do its trends. It had no case like this one, so this counts as unchecked."], "vertical_ionisation_energy_eV": {"ωB97M-V": 8.51, "PBE0-D3(BJ)": 8.21, "r²SCAN-D4": 8.06, "B2GP-PLYP-D3(BJ)": 8.31}, "Hartree–Fock_orbitals_[binding_eV,kinetic_eV,electrons]": [[9.1, 19.5, 4, "moved to the ionisation energy"], [9.2, 14.1, 2], [10.6, 16.2, 4], [10.6, 18.6, 2], [11.1, 24.6, 2], [11.4, 19.8, 2], [11.5, 27.7, 2], [11.5, 33.6, 2], [11.8, 15.5, 2], [14.7, 34.2, 2], [15.3, 37.4, 2], [15.4, 27.9, 2], [16.1, 35.7, 2], [16.5, 34.4, 2], [16.8, 30.2, 2], [17.0, 24.6, 2], [19.8, 31.7, 2], [21.1, 33.1, 2], [21.7, 35.5, 2], [23.7, 11.8, 4], [24.1, 10.3, 2], [25.7, 38.8, 2], [27.8, 41.6, 2], [28.9, 39.0, 2], [33.6, 38.6, 2], [53.4, 66.4, 6], [83.8, 37.6, 2], [307.0, 435.9, 12]], "BEB_cross_section_Å²": {"10 eV": 0.973, "12 eV": 3.45, "15 eV": 8.35, "20 eV": 15.4, "30 eV": 24.4, "50 eV": 30.6, "70 eV": 31.0, "100 eV": 29.2, "200 eV": 22.2, "500 eV": 12.6, "1000 eV": 7.56}, "its_peak": {"eV": 63, "Å²": 31.2}, "BEB_rate_coefficient_for_Maxwellian_electrons_m³_per_s": {"kT = 2 eV": {"value": 1.7e-15, "with_the_methods'_highest_and_lowest_ionisation_energies": [1.7e-15, 2e-15]}, "kT = 3 eV": {"value": 1.1e-14, "with_the_methods'_highest_and_lowest_ionisation_energies": [1.1e-14, 1.2e-14]}, "kT = 5 eV": {"value": 6e-14, "with_the_methods'_highest_and_lowest_ionisation_energies": [6e-14, 6.4e-14]}, "kT = 10 eV": {"value": 2.6e-13, "with_the_methods'_highest_and_lowest_ionisation_energies": [2.6e-13, 2.7e-13]}}, "on_G₀W₀'s_levels": {"G₀W₀_levels_[binding_eV,kinetic_eV,electrons,make-up]": [[8.7, 19.7, 4, "82% I 5p"], [8.8, 14.3, 2, "99% I 5p"], [9.9, 21.8, 2, "70% I 5p"], [10.0, 19.3, 4, "80% I 5p"], [10.4, 23.5, 4, "70% I 5p"], [10.5, 32.5, 2, "52% I 5p, 26% Ti 3d"], [10.6, 36.2, 2, "55% C 2p, 24% Ti 3d"], [10.9, 15.9, 2, "84% I 5p"], [13.4, 35.1, 2, "70% C 2p, 28% H 1s"], [13.7, 39.4, 2, "86% C 2p"], [14.0, 27.5, 2, "71% C 2p, 20% H 1s"], [14.4, 36.5, 2, "74% C 2p, 22% H 1s"], [14.7, 35.3, 2, "69% C 2p, 27% H 1s"], [15.3, 25.4, 2, "78% C 2p"], [15.3, 30.4, 2, "64% C 2p, 29% H 1s"], [17.6, 33.4, 2, "60% C 2p, 21% H 1s"], [18.6, 32.8, 2, "52% C 2p, 23% H 1s"], [19.0, 36.2, 2, "52% C 2p, 24% C 2s"], [20.4, 11.9, 6, "89% I 5s"], [22.2, 38.8, 2, "44% C 2s, 28% C 2p"], [23.5, 42.3, 2, "54% C 2s, 30% C 2p"], [24.7, 39.6, 2, "57% C 2s, 25% C 2p"], [28.1, 39.4, 2, "63% C 2s, 24% C 2p"], [45.8, 65.3, 6, "99% Ti 3p", "DFT's"], [71.1, 37.0, 2, "97% Ti 3s", "DFT's"], [280.9, 435.4, 12, "99% C 1s", "DFT's"]], "BEB_cross_section_Å²": {"10 eV": 1.01, "12 eV": 4.52, "15 eV": 9.98, "20 eV": 18.0, "30 eV": 28.2, "50 eV": 34.6, "70 eV": 34.9, "100 eV": 32.7, "200 eV": 24.7, "500 eV": 14.0, "1000 eV": 8.35}, "its_peak": {"eV": 61, "Å²": 35.1}, "BEB_rate_coefficient_for_Maxwellian_electrons_m³_per_s": {"kT = 2 eV": 2.1e-15, "kT = 3 eV": 1.3e-14, "kT = 5 eV": 7.1e-14, "kT = 10 eV": 3e-13}, "agreement": "Its first level, at 8.67 eV, is 1% below ωB97M-V's vertical ionisation energy without its spin–orbit shift. Its peak is 13% above that on Hartree–Fock's levels, and its rate at kT = 3 eV is 20% above theirs."}, "in_ωB97M-V": {"dipole_moment_D": 4.81, "mean_polarisability_Å³": 31.0}, "atoms_in_ωB97X-D3(BJ)_Å": "Ti 0.000 0.000 0.000; C -0.282 2.308 -0.039; C 0.525 1.950 -1.155; C 0.171 2.124 -2.602; C 1.736 1.409 -0.640; C 1.663 1.408 0.773; C 0.411 1.964 1.146; H -1.279 2.740 -0.095; H 0.491 3.119 -2.951; H 0.669 1.364 -3.220; H -0.915 2.038 -2.752; H 2.560 1.027 -1.238; H 2.413 1.010 1.455; H 0.034 2.065 2.162; I 0.143 -1.294 2.193; I -2.493 -0.087 -0.557; I 0.976 -1.635 -1.705", "run_times": ["ωB97X-D3(BJ) relaxations of a neutral species, with its vibrations, and its single points in four functionals and with spin–orbit coupling, and its ions at that structure, its Hartree–Fock orbitals and its dipole in small fields, in PySCF (17 atoms): 2,634 s on 16 vCPUs (AMD EPYC).", "ωB97X-D3(BJ) single points of a neutral and its cation, with the neutral's Hartree–Fock orbitals and G0W0 levels, in PySCF (17 atoms): 378 s on 16 vCPUs (AMD EPYC)."]}